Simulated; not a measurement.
{"formula": "Cr2PdC", "space_group": "R3m", "property": "magnetic ground state among collinear orders", "method": {"name": "r²SCAN", "program": "dft", "known_error": "On metals of V to Ni other than oxides and halides in our tests, it told rightly whether a magnet has a net moment or is an antiferromagnet in 82 of 96, made strong magnets' net moments 14% too large on average, and gave moments to 13 of 22 that have no magnetic order. Its competing phases and elements may have used any of our builds. Put on one zero, their energies agreed within 0.13 meV per atom in nine of ten, but about one magnetic run in fifty ended in another state."}, "notes": ["The moments are spins alone, and a site's is that within a sphere whose radius is about 0.4 of its atom's shortest bond.", "A label such as Cr1 counts that element's sites, in the structure's order.", "The polarisation is averaged over about 0.1 eV.", "Moments that are too large can reverse the polarisation's sign, as they do in iron.", "r²SCAN puts the magnetic metals Cr, Fe and Co too low in energy beside many of their compounds, so one that has been made can seem unstable, most of all where that element is among its competing phases.", "In our tests r²SCAN made most magnetic metals' net moments too large, a few by over half. A weak moment can be several times too large, and even a large one may not be real."], "caution": "Some of these results are doubtful; see the notes after them.", "structure": {"cell": {"a": 2.952, "c": 19.051}, "sites": [["Cr", "3a", 0, 0, 0], ["Cr", "3a", 0, 0, 0.2227], ["Pd", "3a", 0, 0, 0.4436], ["C", "3a", 0, 0, 0.6114]], "relaxed_in": "r²SCAN", "starting_structure": "a calculated one from the Alexandria database"}, "values": {"magnetic_order": "ferrimagnetic", "kind_of_order_is_decided_in_this_method": true, "net_moment_μB_per_formula_unit": 0.15, "magnetisation_T": 0.037, "site_moments_μB": {"Cr1": -2.05, "Cr2": 2.19, "Pd": -0.05}, "spin_polarisation_at_fermi_level_percent": 3, "list_of_orders": [{"order": "the ground state's order (spins opposed in all of the Cr1–Cr2 pairs at 2.71 Å and all at 4.24 Å)", "energy_meV_per_magnetic_atom": 0}, {"order": "spins opposed in all of the Cr1–Cr2 pairs at 2.71 Å and none at 4.24 Å", "energy_meV_per_magnetic_atom": 42}, {"order": "spins opposed in half of the Cr1–Cr2 pairs at 2.71 Å and half at 4.24 Å", "energy_meV_per_magnetic_atom": 90}, {"order": "spins opposed in 1/3 of the Cr1–Cr2 pairs at 2.71 Å and all at 4.24 Å", "energy_meV_per_magnetic_atom": 109}]}, "ground_state": {"method": "r²SCAN", "program": "dft", "energy_above_hull_meV_per_atom": 86}, "notes_on_the_results": {"notes": ["By their coarse meshes of k-points, the list's energies can be several meV off.", "Spins are opposed in all of the Cr1–Cr2 pairs at 2.71 Å and in none of the Cr1–Cr1 pairs at 2.95 Å.", "This is the lowest state found from 15 collinear starts. The list's distances and energies, per Cr, are from rougher runs with fewer k-points, on the structure relaxed from parallel spins. Some spins of a parallel start turned over by themselves, so there is no relaxed parallel state to compare with. The list leaves out further states, from +112 up."]}}